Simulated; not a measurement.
{"material": "amorphous SiO₂/largely crystalline HfO₂ with an oxide layer of 75% Sr and 25% Eu", "family": "dipole layers between amorphous silica and largely crystalline hafnia", "design": {"dopant": "Eu", "codopant": "Sr", "share": 75}, "added_cations_1e14_per_cm2": {"Eu": 1.81, "Sr": 5.44}, "method": "Learned potentials made this structure. NEP89 quenched the two films, and PET-MAD relaxed them, and then, with every mass set to 25 u, melted the middle of the stack at 5000 K, held it at 3200 K for 4.5 ps, cooled it to 1400 K in 9 ps and then to 100 K, and relaxed it. r²SCAN in VASP at 420 eV (PAW, Γ point, dipole correction) then relaxed it for up to 12 steps, towards 0.12 eV/Å. Atoms tagged 0 stayed where the potentials put them, and those tagged 2 moved as one body. A threshold shift is the vacuum step of a blank, which is the same stack with a layer of HfO₂, less this stack's. The learned potential is poor for open 4f shells, so it melted Y in place of Eu, and only the DFT relaxation tells the two apart. There Eu is trivalent, with its 4f electrons held in the core, so their levels are left out of the gap. Our DFT code has no PAW file of Eu, Gd or Yb with 4f in the core, so VASP calculated these cells. The undoped ones are our DFT code's.", "check_against_measurements": "This method missed its check: for six elements, differences between mean shifts were 0.32 V off, where 0.25 was allowed and predicting no change gives 0.44. That supports a large change's direction, and not its size. The other quantities are unchecked. No measured shift was compared for Eu. Measured with Sr alone, in other stacks: the most negative of five caps of unknown dose (Kirsch et al., Applied Physics Letters, 2008), whose shifts were 0.25 to 0.6 V in size (Sivasubramani et al., VLSI Symposium 2007).", "limits": "There is no silicon channel, gate metal or fixed charge, and the layer was put at the interface by hand. The potentials have no explicit long-range electrostatics. PET-MAD's energies favour large dipoles more than r²SCAN's do, so it probably exaggerates differences between layers. The slab's free faces can set its gap. The melt's height is fixed by an assumed volume for each oxide, which the added thickness mostly repeats.", "note": "This is one small glass. Its step scatters from glass to glass by 0.6 to 1.2 V, depending on the layer, so only the mean of many is a prediction. A state's shares are of its weight inside VASP's PAW spheres, and another division would give other shares.", "zero_of_the_shifts": "The blank only adds HfO₂ to HfO₂, which should shift nothing, yet its vacuum step lies 0.26 ± 0.05 V from that of the stack with no layer, for an unknown cause. So the zero of these shifts is unsure by about that much, and those from the blank were mostly more negative than the measured ones.", "threshold_shift_of_all_cells_V": {"mean": -1.008, "standard_error": 0.083, "cells": 128, "mean_from_the_stack_with_no_layer": -0.743}, "r2SCAN": {"vacuum_step_hafnia_less_silica_eV": -0.618, "slab_gap_eV": 4.01, "highest_filled_state_shares": {"Si": 0.0, "O": 0.91, "Hf": 0.05, "Sr": 0.01, "Eu": 0.04}, "lowest_empty_state_shares": {"Si": 0.1, "O": 0.41, "Hf": 0.1, "Sr": 0.31, "Eu": 0.08}, "threshold_shift_V": -1.3, "largest_force_left_eV_per_angstrom": 0.095, "dopants": {"Eu": {"effective_coordination_number": 5.51, "oxygen_bond_angstrom": 2.32, "share_of_its_oxygens_on_Si": 0.58, "share_of_its_oxygens_on_Hf": 0.42}, "Sr": {"effective_coordination_number": 5.14, "oxygen_bond_angstrom": 2.497, "share_of_its_oxygens_on_Si": 0.43, "share_of_its_oxygens_on_Hf": 0.61}}, "Si_O_Si_bridges": 42, "oxygens_on_one_Si": 12, "O_O_bonds": 0}, "structure_from_the_learned_potentials": {"cell_angstrom": [10.5, 10.5, 29.0], "elements": "Si Si O O Si O Si O O O O O Si O O O Si O O O O Si O O Si O O O O O Si O O O O O O Si O O Si O O O Si O O O O O O Si O Si O O O Si O Si Si O Si Si Si Si Si O Si O Si O O O O Hf O Hf O O Hf O O Hf Hf Hf O Hf Hf O Hf O O O O O O O O Hf Hf O O O Hf Hf O Hf O O O O O Hf O O Hf Hf O O O Hf O O O O O Hf O O O Hf Hf O O O O Hf Hf Hf O O O O O O O Sr Sr Eu O O Sr Sr O O Sr O Eu O Sr", "tags": "11101100101010010100111100111001100011101110011100100000011110100000011022212222111112112111122221212221221222112112221111211121112221221121212111111111111111111", "positions_angstrom": [[7.609, 5.075, 15.433], [8.988, 4.47, 12.684], [9.594, 7.718, 10.039], [8.092, 8.083, 7.8], [0.367, 3.28, 9.01], [8.931, 4.307, 15.891], [3.524, 4.917, 7.825], [3.116, 3.634, 6.881], [3.296, 9.791, 11.007], [4.098, 6.416, 5.333], [4.926, 3.51, 11.601], [0.769, 2.7, 5.904], [3.086, 0.205, 12.322], [2.774, 8.664, 6.303], [2.64, 6.227, 7.466], [7.941, 1.442, 9.474], [5.498, 5.743, 5.966], [0.706, 4.777, 9.409], [1.29, 6.825, 5.378], [4.812, 10.078, 5.897], [1.158, 10.482, 9.712], [4.418, 4.778, 10.727], [7.804, 5.062, 13.718], [2.127, 8.043, 9.497], [6.309, 0.128, 6.092], [5.06, 5.32, 7.472], [9.027, 8.408, 12.664], [3.32, 5.584, 11.667], [3.523, 4.508, 9.4], [6.863, 2.955, 7.535], [2.055, 2.389, 6.86], [5.396, 1.884, 9.666], [1.842, 7.398, 12.692], [10.346, 6.828, 7.719], [1.585, 2.335, 8.419], [8.13, 5.674, 8.813], [4.34, 1.208, 12.209], [8.017, 0.638, 10.869], [6.894, 1.412, 11.791], [6.619, 6.899, 5.91], [0.516, 0.977, 10.804], [0.146, 2.496, 10.432], [7.47, 6.972, 11.128], [3.594, 10.123, 8.332], [2.75, 7.057, 6.072], [8.072, 4.375, 11.255], [5.794, 5.431, 10.205], [7.636, 9.55, 10.711], [6.418, 1.572, 5.332], [9.166, 7.465, 5.478], [10.293, 5.328, 12.256], [3.431, 10.082, 6.726], [10.021, 4.987, 5.967], [7.791, 7.989, 6.192], [2.642, 0.963, 6.362], [6.151, 4.342, 5.358], [6.517, 0.387, 7.677], [3.117, 6.514, 13.189], [9.572, 0.485, 11.432], [2.566, 9.56, 9.56], [5.426, 1.985, 11.313], [9.66, 3.036, 7.888], [7.399, 5.521, 10.326], [9.029, 7.041, 8.639], [10.364, 6.546, 6.108], [6.956, 3.012, 5.902], [6.589, 1.735, 8.562], [8.534, 3.008, 5.505], [9.867, 3.431, 6.313], [1.596, 1.043, 12.058], [8.5, 8.25, 11.189], [7.341, 9.453, 5.639], [5.987, 7.395, 23.662], [8.379, 9.144, 21.654], [3.179, 0.394, 23.609], [0.452, 3.822, 18.176], [5.658, 2.145, 21.85], [9.796, 0.391, 22.14], [5.986, 0.395, 23.662], [3.13, 9.146, 21.652], [6.001, 2.131, 15.859], [5.489, 0.288, 16.393], [1.748, 5.32, 17.632], [3.052, 2.339, 19.519], [9.582, 2.465, 15.462], [7.13, 9.144, 23.239], [1.765, 7.301, 19.512], [5.598, 0.102, 18.398], [4.545, 7.395, 22.135], [6.303, 4.25, 16.088], [2.963, 8.919, 19.497], [6.791, 5.816, 18.475], [4.184, 2.537, 15.086], [5.658, 5.644, 21.85], [3.129, 2.146, 21.652], [0.737, 0.391, 23.665], [3.129, 5.648, 21.653], [9.651, 5.353, 18.105], [8.427, 3.895, 23.614], [8.377, 5.484, 19.566], [1.882, 5.642, 23.24], [5.986, 3.896, 23.663], [0.407, 9.143, 21.852], [1.535, 9.593, 18.137], [7.132, 5.644, 23.24], [1.882, 2.142, 23.24], [9.418, 2.219, 17.7], [7.131, 2.143, 23.24], [0.737, 3.892, 23.668], [3.177, 3.894, 23.608], [4.391, 3.96, 20.008], [4.255, 7.355, 19.988], [8.379, 2.146, 21.655], [5.716, 4.084, 18.405], [1.022, 3.249, 16.07], [3.179, 7.395, 23.611], [9.794, 7.392, 22.14], [4.546, 3.895, 22.136], [4.095, 9.249, 17.907], [7.11, 3.783, 19.864], [4.052, 2.637, 17.786], [2.957, 5.692, 19.407], [0.407, 5.642, 21.853], [4.088, 0.459, 19.889], [0.148, 0.574, 15.762], [6.595, 2.17, 17.924], [0.406, 2.143, 21.855], [0.057, 0.371, 17.833], [9.635, 3.714, 19.993], [9.643, 0.444, 19.88], [0.738, 7.392, 23.665], [1.883, 9.141, 23.239], [9.794, 3.892, 22.141], [9.17, 7.41, 19.948], [8.428, 7.395, 23.614], [8.428, 0.393, 23.612], [6.637, 8.909, 18.557], [8.307, 9.259, 19.527], [4.546, 0.396, 22.137], [8.203, 2.142, 19.476], [5.657, 9.145, 21.849], [7.075, 0.49, 19.821], [8.379, 5.646, 21.655], [9.271, 9.336, 17.785], [1.827, 3.975, 19.742], [2.816, 10.135, 13.771], [4.235, 5.409, 17.774], [3.011, 0.549, 16.086], [0.243, 7.359, 17.721], [1.188, 6.508, 10.674], [9.644, 3.133, 13.422], [7.749, 1.801, 15.055], [1.504, 3.617, 12.98], [0.449, 9.446, 13.668], [7.364, 6.64, 15.678], [2.664, 5.35, 14.248], [6.769, 7.45, 13.561], [4.494, 7.178, 13.581], [3.084, 4.228, 16.123], [1.462, 1.798, 18.456], [5.55, 7.365, 17.182]]}, "structure_after_r2SCAN": {"cell_angstrom": [10.5, 10.5, 29.0], "elements": "Si Si O O Si O Si O O O O O Si O O O Si O O O O Si O O Si O O O O O Si O O O O O O Si O O Si O O O Si O O O O O O Si O Si O O O Si O Si Si O Si Si Si Si Si O Si O Si O O O O Hf O Hf O O Hf O O Hf Hf Hf O Hf Hf O Hf O O O O O O O O Hf Hf O O O Hf Hf O Hf O O O O O Hf O O Hf Hf O O O Hf O O O O O Hf O O O Hf Hf O O O O Hf Hf Hf O O O O O O O Sr Sr Eu O O Sr Sr O O Sr O Eu O Sr", "tags": "11101100101010010100111100111001100011101110011100100000011110100000011022212222111112112111122221212221221222112112221111211121112221221121212111111111111111111", "positions_angstrom": [[7.584, 4.938, 15.242], [8.956, 4.384, 12.556], [9.577, 7.733, 10.026], [8.092, 8.083, 7.8], [0.357, 3.256, 9.012], [8.867, 4.102, 15.687], [3.524, 4.917, 7.825], [3.116, 3.634, 6.881], [3.261, 9.714, 10.958], [4.098, 6.416, 5.333], [4.909, 3.528, 11.585], [0.769, 2.7, 5.904], [3.053, 0.147, 12.257], [2.774, 8.664, 6.303], [2.64, 6.227, 7.466], [7.926, 1.421, 9.473], [5.498, 5.743, 5.966], [0.698, 4.754, 9.379], [1.29, 6.825, 5.378], [4.812, 10.078, 5.897], [1.134, 10.472, 9.664], [4.441, 4.797, 10.691], [7.747, 4.961, 13.548], [2.077, 8.044, 9.385], [6.309, 0.128, 6.092], [5.06, 5.32, 7.472], [9.023, 8.382, 12.635], [3.45, 5.73, 11.593], [3.503, 4.51, 9.396], [6.863, 2.955, 7.535], [2.055, 2.389, 6.86], [5.382, 1.926, 9.63], [1.866, 7.368, 12.708], [10.346, 6.828, 7.719], [1.585, 2.335, 8.419], [8.13, 5.674, 8.813], [4.247, 1.206, 12.073], [7.968, 0.605, 10.864], [6.83, 1.382, 11.769], [6.619, 6.899, 5.91], [0.476, 0.928, 10.78], [0.148, 2.462, 10.425], [7.473, 6.919, 11.124], [3.594, 10.123, 8.332], [2.75, 7.057, 6.072], [8.064, 4.28, 11.128], [5.806, 5.404, 10.12], [7.576, 9.516, 10.715], [6.418, 1.572, 5.332], [9.166, 7.465, 5.478], [10.249, 5.287, 12.186], [3.431, 10.082, 6.726], [10.021, 4.987, 5.967], [7.791, 7.989, 6.192], [2.642, 0.963, 6.362], [6.151, 4.342, 5.358], [6.517, 0.387, 7.677], [3.169, 6.497, 13.152], [9.528, 0.441, 11.378], [2.534, 9.546, 9.511], [5.382, 1.997, 11.279], [9.66, 3.036, 7.888], [7.396, 5.487, 10.291], [9.029, 7.041, 8.639], [10.364, 6.546, 6.108], [6.956, 3.012, 5.902], [6.589, 1.735, 8.562], [8.534, 3.008, 5.505], [9.867, 3.431, 6.313], [1.549, 0.95, 12.035], [8.471, 8.225, 11.172], [7.341, 9.453, 5.639], [6.065, 7.239, 23.335], [8.457, 8.988, 21.328], [3.257, 0.238, 23.283], [0.52, 3.68, 17.898], [5.736, 1.989, 21.524], [9.874, 0.235, 21.813], [6.064, 0.239, 23.336], [3.207, 8.99, 21.326], [6.058, 1.955, 15.596], [5.591, 0.117, 16.121], [1.806, 5.171, 17.376], [3.133, 2.183, 19.224], [9.586, 2.306, 15.242], [7.208, 8.988, 22.913], [1.845, 7.155, 19.218], [5.685, -0.046, 18.118], [4.623, 7.239, 21.809], [6.257, 4.1, 15.842], [3.036, 8.764, 19.21], [6.853, 5.646, 18.189], [4.26, 2.318, 14.8], [5.736, 5.488, 21.523], [3.207, 1.99, 21.326], [0.815, 0.235, 23.339], [3.207, 5.492, 21.326], [9.721, 5.192, 17.803], [8.505, 3.739, 23.287], [8.447, 5.334, 19.254], [1.96, 5.486, 22.914], [6.064, 3.74, 23.337], [0.485, 8.987, 21.526], [1.601, 9.457, 17.877], [7.21, 5.488, 22.914], [1.96, 1.986, 22.913], [9.497, 2.071, 17.433], [7.209, 1.987, 22.914], [0.815, 3.736, 23.341], [3.255, 3.738, 23.282], [4.464, 3.782, 19.711], [4.328, 7.206, 19.659], [8.456, 1.99, 21.329], [5.801, 3.917, 18.136], [1.031, 3.145, 15.724], [3.256, 7.239, 23.285], [9.872, 7.236, 21.814], [4.624, 3.739, 21.809], [4.157, 9.13, 17.626], [7.196, 3.629, 19.569], [4.177, 2.426, 17.518], [3.012, 5.535, 19.132], [0.484, 5.486, 21.527], [4.169, 0.307, 19.595], [0.18, 0.462, 15.536], [6.698, 2.019, 17.637], [0.484, 1.987, 21.528], [0.126, 0.233, 17.586], [9.715, 3.562, 19.683], [9.717, 0.294, 19.575], [0.816, 7.236, 23.338], [1.961, 8.985, 22.912], [9.872, 3.736, 21.814], [9.234, 7.257, 19.616], [8.506, 7.239, 23.288], [8.506, 0.237, 23.286], [6.715, 8.765, 18.243], [8.372, 9.106, 19.214], [4.624, 0.24, 21.81], [8.27, 1.991, 19.186], [5.735, 8.989, 21.523], [7.16, 0.333, 19.518], [8.456, 5.49, 21.328], [9.346, 9.203, 17.486], [1.907, 3.803, 19.445], [2.85, 10.023, 13.685], [4.294, 5.229, 17.54], [3.086, 0.38, 15.934], [0.306, 7.215, 17.442], [1.202, 6.5, 10.653], [9.593, 3.021, 13.23], [7.795, 1.582, 14.8], [1.446, 3.511, 12.914], [0.478, 9.3, 13.675], [7.407, 6.504, 15.531], [2.715, 5.217, 14.044], [6.772, 7.513, 13.545], [4.482, 7.174, 13.728], [3.201, 4.052, 15.872], [1.566, 1.66, 18.116], [5.536, 7.206, 16.955]]}, "run_times": ["melt and quench of 2 cells with the learned potential PET-MAD, 64 runs (161 atoms): 1,931 to 5,747 s each on 4 vCPUs (AMD EPYC, Intel Xeon).", "r²SCAN relaxation in VASP, 128 runs (161 atoms): 1,063 to 5,224 s each on 16 vCPUs (AMD EPYC, Intel Xeon).", "HSE06 single point in VASP, 4 runs (161 atoms): 1,303 to 2,457 s each on 16 vCPUs (AMD EPYC, Intel Xeon)."]}